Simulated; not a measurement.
{"formula": "AgCu2TaSe4", "space_group": "P-42m", "property": "point defect", "of": {"defect": "Cu on Ag's site"}, "method": {"name": "r²SCAN+rVV10 supercell at one k-point, searched from several starting structures in PBEsol, corrected for its size, and set against HSE06's band edges", "program": "VASP 6.6.1, with our DFT code for the band edges and the permittivity, and pydefect 0.10.1 for the correction"}, "notes": ["Charges from +2 to −2 were calculated, in a supercell of 48 atoms whose images lie 10.0 Å apart. There, at one mean-value k-point, away from Γ, VASP relaxed 15 defect structures with PBEsol, and then, with r²SCAN+rVV10, the best at each charge that the defect held. A relaxation stops, often at its first step in the second functional, once it is predicted to gain under 4 meV more in the first or 8 meV in the second, and that gain is counted. One that runs out of steps may have up to 50 meV left. The size correction (after Kumagai and Oba) uses a static permittivity of 6.1 to 6.7 by axis.", "Where Cu has a partly filled d or f shell, its levels are less sure, since r²SCAN misplaces such a shell.", "An electron that might trap itself beside it wasn't sought. Only the nearest neighbours are listed, so longer bonds may be left out.", "The remaining notes are on the crystal's structure and ground state.", "r²SCAN+rVV10 puts Cu's and Ag's filled d levels too high, so such a compound's gap is typically 0.6 to 1.1 eV too narrow, and can close."], "values": {"host_band_gap_eV": 2.31, "stable_charges": [0], "transition_levels": [], "formation_energy_with_fermi_level_at_valence_band_top_eV": {"0": 0.12}, "formation_energy_with_fermi_level_in_mid_gap_eV": 0.12, "growth_for_these_energies": {"favours_the_defect": "most", "chemical_potentials_from_elements_at_0_K_eV": {"Cu": -0.31, "Ag": 0.0}, "in_equilibrium_with": ["solid Ag₂Se from the Materials Project", "solid CuTaSe₃ (structure by analogy)", "solid Cu₃TaSe₄ from the Materials Project"]}}, "structure": {"cell": {"a": 5.651, "c": 6.056}, "sites": [["Ag", "1a", 0, 0, 0], ["Cu", "2f", 0.5, 0, 0.5], ["Ta", "1c", 0, 0, 0.5], ["Se", "4n", 0.2555, 0.2555, 0.2748]], "relaxed_in": "r²SCAN+rVV10", "starting_structure": "a calculated one, made by putting other elements into a structure from the Materials Project or the Crystallography Open Database and relaxing it with the learned potential PET-OMat"}, "ground_state": {"method": "r²SCAN+rVV10", "program": "our DFT code", "energy_above_hull_meV_per_atom": 0, "magnetic_order": "none"}, "notes_on_the_results": {"notes": ["Aligned by the mean electrostatic potential, HSE06's valence-band top lies 0.43 eV below r²SCAN+rVV10's, and its conduction-band bottom 0.21 eV above r²SCAN+rVV10's, whose gap is 1.68 eV with the supercell's settings. These values leave out spin–orbit coupling, which narrows the ground state's gap by 0.03 eV. Unless it is said below, a deep level stays put while those edges move, so its depth changes by that edge's shift.", "The defect is neutral at every Fermi level, with no level in the gap.", "At a charge of 0, it has 4 Se at 2.47 Å and 2 Ta at 2.94 Å, where Ag had 4 Se at 2.63 Å and 2 Ta at 3.03 Å."], "on_the_method": {"known_error": "This sort of defect wasn't checked systematically, but donors' levels deeper than 0.1 eV were 0.4 eV from measured ones on average, and anion vacancies' 0.6 eV; formation energies were 0.5 eV off for Schottky and Frenkel pairs, nearly all in halides, and a like calculation of neutral oxygen vacancies was 0.8 eV off."}}, "run_times": {"this_property": ["Our DFT code, r²SCAN single point, 2 runs (8 atoms): 6 s (48 k-points) and 15 s (192 k-points) on 4 vCPUs (AMD EPYC).", "Our DFT code, r²SCAN single point with band energies, 2 runs (8 atoms, 48 k-points): 6 s (bands at 13 k-points) and 16 s (bands at 41 k-points) on 4 vCPUs (AMD EPYC).", "Our DFT code, HSE06 single point with band energies (8 atoms, 54 k-points, bands at 8 k-points): 92 s on 16 vCPUs (Intel Xeon).", "Our DFT code, r²SCAN single point with band energies (8 atoms, 5×5×5 k-mesh, bands at 4 k-points): 7 s on 4 vCPUs (AMD EPYC).", "Our DFT code, r²SCAN DFPT Γ-point phonons, permittivity and Born charges with their ground state (8 atoms, 5×5×5 k-mesh, further k-points of its own for the field's response): 52 s on 16 vCPUs (Intel Xeon).", "pydefect, finite-size charge corrections, 13 runs: 2 s each on 4 vCPUs (AMD EPYC), summing to 26 s.", "Its runs, timed or not, include those on the perfect crystal, and any on an element, but not those behind its hull of competing phases."]}}